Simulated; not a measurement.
{"material": "amorphous Fe₆₅B₃₅", "nominal_atomic_percent": {"B": 35.0, "Fe": 65.0}, "how_its_cells_were_made": "The learned potential PET-OMat-S 1.0 cooled 4 melts of about 99 atoms (starting temperature 2400 to 2500 K) at 65 to 70 K/ps, with its pressure corrected to DFT's, to 45% of their starting temperature, and then to 300 K in a few ps. VASP, in r²SCAN at one k-point, with collinear spin from a ferromagnetic start, then relaxed each glass's atoms and volume at 0 K. So fast a quench leaves more disorder than a real glass has, and the composition may really crystallise or unmix.", "cell": "Number 4 of 4. One cell's values scatter about the glass's.", "atoms_in_the_cell": {"B": 34, "Fe": 64}, "structure": {"method": "A learned potential's quench, relaxed in r²SCAN by VASP.", "cubic_cell_side_angstrom": 9.752, "positions_angstrom": {"B": [[3.52, 6.12, 9.26], [7.86, 6.42, 6.53], [3.05, 0.72, 5.3], [8.61, 0.27, 3.08], [9.32, 3.27, 5.68], [1.26, 5.96, 5.48], [6.86, 0.86, 7.57], [4.02, 8.59, 1.49], [1.5, 0.45, 6.36], [0.03, 5.28, 1.0], [5.13, 5.64, 8.66], [4.25, 3.87, 5.92], [4.68, 5.72, 2.32], [0.26, 8.96, 9.39], [8.11, 1.42, 8.59], [1.3, 5.68, 2.05], [1.67, 3.89, 7.99], [3.16, 8.16, 3.0], [5.45, 1.39, 1.92], [7.67, 6.0, 3.9], [7.35, 4.32, 3.49], [1.95, 1.61, 0.86], [1.77, 3.02, 3.58], [7.95, 2.77, 9.67], [5.86, 8.8, 4.67], [5.07, 2.04, 3.48], [1.36, 8.29, 8.2], [5.33, 8.43, 6.44], [3.73, 6.53, 3.6], [7.94, 5.37, 7.92], [7.23, 7.63, 1.49], [4.04, 1.06, 8.4], [1.26, 2.77, 9.34], [0.04, 8.55, 3.27]], "Fe": [[1.8, 9.34, 4.15], [6.69, 0.73, 3.76], [5.23, 5.02, 4.17], [4.17, 0.21, 3.29], [3.37, 5.83, 5.55], [9.67, 5.03, 6.76], [6.27, 6.86, 5.29], [9.23, 7.28, 7.86], [2.81, 4.7, 3.05], [9.68, 1.25, 0.19], [9.12, 6.59, 2.44], [0.65, 1.21, 2.65], [4.49, 4.55, 0.7], [5.93, 1.81, 9.56], [2.91, 2.09, 6.9], [3.08, 6.71, 1.52], [1.88, 3.98, 5.75], [5.22, 0.71, 5.78], [5.41, 9.29, 8.37], [6.15, 3.28, 2.2], [7.71, 9.13, 9.15], [9.34, 9.7, 5.01], [4.2, 7.04, 7.43], [3.87, 0.65, 0.68], [6.7, 5.72, 2.08], [2.05, 4.79, 0.18], [3.52, 2.62, 2.05], [1.82, 6.13, 7.77], [1.61, 6.92, 3.67], [9.46, 4.29, 9.06], [9.17, 6.98, 5.05], [0.91, 7.01, 0.22], [1.82, 9.21, 1.48], [9.47, 9.71, 7.47], [3.67, 4.51, 7.79], [7.8, 4.62, 5.4], [3.31, 2.73, 9.3], [8.16, 6.39, 0.14], [6.59, 7.07, 8.02], [6.67, 4.5, 9.42], [7.4, 8.81, 6.37], [0.92, 1.89, 5.02], [7.61, 8.2, 3.55], [0.22, 4.65, 3.95], [1.5, 7.94, 6.13], [8.37, 3.92, 1.6], [3.12, 8.19, 9.3], [3.32, 9.3, 7.05], [0.97, 3.35, 1.68], [8.53, 2.53, 3.74], [6.05, 9.3, 1.28], [5.38, 7.09, 0.39], [1.89, 0.63, 8.7], [5.28, 2.55, 7.33], [5.9, 4.97, 6.8], [3.86, 8.14, 4.98], [7.7, 1.34, 1.52], [5.31, 7.68, 2.91], [7.9, 1.62, 5.9], [8.96, 8.8, 1.42], [0.37, 2.31, 7.39], [7.67, 3.22, 7.57], [3.54, 2.6, 4.54], [6.11, 3.02, 4.97]]}}, "density": {"method": "The volume that VASP's r²SCAN gave after the learned potential's quench.", "known_error": "Against 31 measured amorphous metals it was 3% high on average, and its root-mean-square error in a change was 9%.", "g_per_cm3": 7.06}}